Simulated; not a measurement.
{"formula": "Sr3ScRu2O9", "space_group": "P-3m1", "property": "orbital make-up of the electronic states", "method": {"name": "r²SCAN, with Löwdin's projections of the states", "program": "our DFT code", "known_error": "In our tests on 61 crystals, our DFT code and VASP agreed within 0.05 eV on a centre and 1 point on a share nine times in ten, but another choice of orbitals often changes a share by 10 to 60% of itself, and typically moves a centre by 0.1 eV, or by 0.3 for an early metal's d and 0.7 for a metal's p."}, "notes": ["Our DFT code projects the states on free atoms' orbitals, made orthogonal by Löwdin's method, and our own script averages over energy, so counts and shares are approximate.", "A shell's centre is the mean energy of the middle 80% of its filled states, over all its element's atoms, and its marks are the means around their 10% and 90% points. Its count includes its share of the bonds, so a formally empty shell has one too.", "What a shell has below the lowest energy that is counted, as in the 2s bands of N, O and F, is left out, so its count can be short.", "Energies are from the Fermi level, and states are counted down to −12 eV. A shell may have gaps between its marks, so its centre is a mean and needn't be a level. Weight in a distant band can pull a mark far out, and the centre too.", "Densities of states are of both spins, and are converged to about 5%, except beside narrow peaks and in dips. Those at the Fermi level are averaged over about 0.1 eV, so beside a steep edge they take in its tail.", "The rest of the states lies in shells that aren't named, such as most elements' outer s, or in no orbital, as between the atoms. Most metals' empty p shells aren't projected on, so their neighbours' counts and shares take in part of that weight.", "The empty d shell of Sr is projected on for the shares, and not for the counts.", "The d shells of Sr and Sc are wide enough to take in part of the neighbours' states, so their weight in the filled states and at the Fermi level can be too high.", "The remaining notes are on the crystal's structure and ground state.", "Without a U, r²SCAN can turn an insulating oxide or halide with moments into a metal.", "r²SCAN can give a metal moments that are too large, or that the real one lacks, and can choose the wrong order."], "caution": "The crystal's structure or ground state is in some doubt; see the notes after the results.", "structure": {"cell": {"a": 5.617, "c": 6.888}, "sites": [["Sr", "1a", 0, 0, 0], ["Sr", "2d", "1/3", "2/3", 0.3324], ["Sc", "1b", 0, 0, 0.5], ["Ru", "2d", "1/3", "2/3", 0.834], ["O", "3e", 0.5, 0, 0], ["O", "6i", 0.1714, 0.8286, 0.6735]], "relaxed_in": "r²SCAN", "starting_structure": "a calculated one from the Alexandria database"}, "values": {"filled_shells": {"Sc 3d": {"electrons_per_atom": 1.3, "centre_eV": -4.31, "lower_mark_eV": -6.3, "upper_mark_eV": -2.1}, "Ru 4d": {"electrons_per_atom": 5.7, "centre_eV": -4.56, "lower_mark_eV": -7.1, "upper_mark_eV": -0.6}, "O 2p": {"electrons_per_atom": 5.0, "centre_eV": -3.86, "lower_mark_eV": -6.4, "upper_mark_eV": -1.8}}, "states_at_the_fermi_level_per_eV_per_atom": 0.15, "mean_states_per_eV_per_atom_in_ranges_from_the_fermi_level": {"−1.5 to 0 eV": 0.26, "−0.3 to 0 eV": 0.21, "0 to 0.3 eV": 0.13, "0 to 1.5 eV": 0.22}, "shares_at_the_fermi_level_percent": {"Ru 4d": 64, "O 2p": 29, "Sr 4d": 3, "Sc 3d": 2, "the rest": 2}, "states_at_the_fermi_level_per_eV_per_atom_of_its_element": {"Sr 4d": 0.02, "Sc 3d": 0.051, "Ru 4d": 0.75, "O 2p": 0.075}}, "ground_state": {"method": "r²SCAN", "program": "our DFT code", "energy_above_hull_meV_per_atom": 9, "magnetic_order": "antiferromagnetic"}, "notes_on_the_results": {"notes": ["Within 1.5 eV of the Fermi level the density of states, per eV and atom and averaged over about 0.1 eV, is highest (0.82) at +1.05 eV. It stays above half of that from +0.93 to +1.18 eV. Within 1.5 eV of the Fermi level it is lowest (0.000) at the upper end of that range.", "The remaining notes are on the crystal's structure and ground state.", "The crystal lies 9 meV per atom above another structure of this formula, one built by analogy with a form of Sr₃CaRu₂O₉, in space group P2_1/c.", "The Ru ions lie on a symmetry axis and, by a rough count from the net moment, may have their d level partly filled, and no run started from a Jahn–Teller distortion that alternates from ion to ion. So r²SCAN could have missed a gap that needs such a distortion, or an order of the orbitals or charges.", "The ground state leaves out spin–orbit coupling, which is strong on Ru, and can change or remove the moments, and with them the order and any gap."]}, "run_times": {"this_property": ["Our DFT code, r²SCAN single point with density of states, 2 runs (30 atoms, 147 k-points, 980-point k-mesh for the density of states, spin-polarised): 68 to 70 s each on 16 vCPUs (AMD EPYC).", "Of these, the runs added for the analysis of the shells (methods run: r²SCAN) used 19 vCPU-minutes.", "Of these, the runs added for the analysis of the Fermi level (methods run: r²SCAN) used 18 vCPU-minutes.", "A calculation may also rest on runs that weren't added for it."]}}